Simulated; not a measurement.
{"formula": "Na5AuSb2", "space_group": "R-3m", "property": "orbital make-up of the electronic states", "method": {"name": "r²SCAN+rVV10, with Löwdin's projections of the states", "program": "our DFT code", "known_error": "In our tests on 61 crystals, our DFT code and VASP agreed within 0.05 eV on a centre and 1 point on a share nine times in ten, but another choice of orbitals often changes a share by 10 to 60% of itself, and typically moves a centre by 0.1 eV, or by 0.3 for an early metal's d and 0.7 for a metal's p."}, "notes": ["Our DFT code projects the states on free atoms' orbitals, made orthogonal by Löwdin's method, and our own script averages over energy, so counts and shares are approximate.", "A shell's centre is the mean energy of the middle 80% of its filled states, over all its element's atoms, and its marks are the means around their 10% and 90% points. Its count includes its share of the bonds, so a formally empty shell has one too.", "Energies are from the valence-band top, and states are counted down to −12 eV, or −17 for Sb 5s and Sb 5p. A shell may have gaps between its marks, so its centre is a mean and needn't be a level. Weight in a distant band can pull a mark far out, and the centre too.", "The shares of the highest filled and the lowest empty state are means over any states that are degenerate with them. Those within 0.3 eV can differ, since a flatter band nearby can outweigh that state.", "These states are calculated without spin–orbit coupling, which would split Au 5d and Sb 5p.", "The remaining notes are on the crystal's structure and ground state.", "Without spin–orbit coupling, a narrow gap in r²SCAN+rVV10 of a compound of Sb, Te, Hg or Tl can be too wide as well as too narrow.", "With spin–orbit coupling a gap in r²SCAN+rVV10 is usually too narrow, so it needn't be nearer the real one than the gap without."], "caution": "Some of these results are doubtful; see the notes after them.", "values": {"filled_shells": {"Au 5d": {"electrons_per_atom": 9.8, "centre_eV": -4.33, "lower_mark_eV": -4.7, "upper_mark_eV": -3.7}, "Sb 5s": {"electrons_per_atom": 1.7, "centre_eV": -8.78, "lower_mark_eV": -9.3, "upper_mark_eV": -5.9}, "Sb 5p": {"electrons_per_atom": 4.5, "centre_eV": -1.61, "lower_mark_eV": -3.8, "upper_mark_eV": -0.5}}, "shares_within_0.3_eV_of_the_valence_band_top_percent": {"Sb 5p": 90, "Au 5d": 6, "the rest": 4}, "shares_within_0.3_eV_of_the_conduction_band_bottom_percent": {"Sb 5p": 13, "Sb 5s": 1, "Au 5d": 1, "the rest": 85}, "shares_of_the_highest_filled_state_percent": {"Sb 5p": 92, "Au 5d": 6, "the rest": 2}, "shares_of_the_lowest_empty_state_percent": {"Sb 5p": 11, "Sb 5s": 1, "the rest": 87}}, "structure": {"cell": {"a": 5.249, "c": 26.983}, "sites": [["Na", "3a", 0, 0, 0], ["Na", "6c", 0, 0, 0.1248], ["Na", "6c", 0, 0, 0.2815], ["Au", "3b", 0, 0, 0.5], ["Sb", "6c", 0, 0, 0.4028]], "relaxed_in": "r²SCAN+rVV10", "starting_structure": "a calculated one from the Open Quantum Materials Database"}, "ground_state": {"method": "r²SCAN+rVV10", "program": "our DFT code", "energy_above_hull_meV_per_atom": 11, "magnetic_order": "none"}, "notes_on_the_results": {"notes": ["The rest of the states lies in shells that aren't named, such as most elements' outer s, or in no orbital, as between the atoms. At the conduction-band bottom it is so large that the named shells are a poor description. Most metals' empty p shells aren't projected on, so their neighbours' counts and shares take in part of that weight."]}, "run_times": {"this_property": ["Our DFT code, r²SCAN+rVV10 single point with density of states (8 atoms, 7×7×7 k-mesh, 13×13×13 k-mesh for the density of states): 38 s on 16 vCPUs (Intel Xeon)."]}}